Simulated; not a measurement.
{"formula": "Ag2HgSnTe2Se2", "space_group": "C2", "property": "refractive index and optical absorption", "method": {"name": "r²SCAN with spin–orbit coupling, by independent particles, with the shift that would give HSE06's gap without the coupling, and without excitons, local fields or phonons", "program": "dft"}, "notes": ["Optical spectrum by independent particles, in the DFT code with r²SCAN and spin–orbit coupling, on the structure that r²SCAN+rVV10 relaxed, without excitons, local fields or phonons. Each transition is smeared by 0.1 eV, which limits how well an onset is placed.", "The remaining notes are on the crystal's structure and ground state.", "r²SCAN+rVV10 puts Cu's and Ag's filled d levels too high, so such a compound's gap is typically 0.6 to 1.1 eV too narrow, and can close.", "With spin–orbit coupling a gap in r²SCAN+rVV10 is usually too narrow, so it needn't be nearer the real one than the gap without."], "caution": "Some of these results are doubtful; see the notes after them.", "structure": {"cell": {"a": 13.925, "b": 6.21, "c": 6.183, "beta": 115.49}, "sites": [["Ag", "4c", 0.2481, 0, 0.2864], ["Hg", "2a", 0, 0.5553, 0], ["Sn", "2b", 0, 0.0563, 0.5], ["Te", "4c", 0.1365, 0.7861, 0.8611], ["Se", "4c", 0.1193, 0.272, 0.3586]], "relaxed_in": "r²SCAN+rVV10", "starting_structure": "a calculated one from the Open Quantum Materials Database"}, "values": {"refractive_index_at_589_nm": null, "onset_of_direct_absorption_at_1_per_μm_eV": null}, "ground_state": {"method": "r²SCAN+rVV10", "program": "dft", "energy_above_hull_meV_per_atom": 39, "magnetic_order": "none"}, "notes_on_the_results": {"notes": ["Since the unshifted direct gap with the coupling is so narrow, none of the figures in these notes is given as a value.", "Every transition is moved up by 0.33 eV, which without the coupling would make the least direct gap 0.45 eV, as in HSE06. The coupling narrows r²SCAN's least direct gap by 0.09 eV, to 0.04 eV, which the shift makes 0.37 eV. It narrows r²SCAN's band gap by 0.09 eV, and the same change turns the 0.45 eV in HSE06 into 0.36 eV.", "Averaged over polarisations, absorption reaches 1 per μm (10⁴ cm⁻¹) at 0.37 eV, which is 0.01 eV above the band gap of 0.36 eV, and 10 per μm at 1.52 eV. At 589 nm (2.10 eV) it is 26 per μm.", "Some polarisation reaches 1 per μm at 0.37 eV, and at 0.47 eV all of them do, a spread of 0.10 eV.", "Up to 7 eV, the mean ε₂ has peaks of 5.0 at 0.5 eV, 7.1 at 2.1 eV and 9.1 at 4.0 eV.", "With the ions held, the mean permittivity is 13.12 in the static limit, for a long-wave index of 3.62 and a birefringence of 0.227. At 589 nm the mean refractive index is 3.04 (3.08 at 18° from a, 2.85 along b and 3.20 at 43° from c), with a birefringence of 0.341. That photon's energy lies above the direct gap, so the index there is the real part of a complex one, and can change fast with the wavelength. The mean index doesn't rise from 656 nm to 486, where it is 3.19 and 2.93, so it has no Abbe number.", "Sunlight (AM1.5G) offers 67.4 mA/cm² above the band gap of 0.36 eV, of which a film 500 nm thick on a mirror, with no reflection at its front, absorbs 64.5. With only the radiative loss of a perfect absorber with that gap, the film's efficiency would be 7.4%.", "Without the coupling, by the same functional and shift, absorption would reach 1 per μm at 0.45 eV, which is at its band gap of 0.45 eV; at 589 nm the absorption would be 24 per μm and the index 3.01; the film's efficiency would be 11.5%.", "The shift exceeds the unshifted direct gap with the coupling, so the strength of the absorption near the edge is uncertain. The coupling could be strong enough here to have inverted the bands, which this crystal's symmetry wouldn't show. If it has, this isn't an ordinary insulator's spectrum. With the coupling the unshifted direct gap is under 0.15 eV. In this sum one k-point at so narrow a gap stands for its whole cell of the mesh, or is missed, so the absorption near the edge and the permittivity can be out several times over."], "on_the_method": {"known_error": "Our tests don't cover a spectrum that fails its checks."}}, "run_times": {"this_property": ["r²SCAN single point, 2 runs (8 atoms): 8 s (36 k-points) and 18 s (144 k-points) on 4 vCPUs (AMD EPYC).", "r²SCAN single point with band energies (8 atoms, 96 k-points, bands at 141 k-points): 18 s on 16 vCPUs (AMD EPYC).", "r²SCAN single point with band energies, 2 runs (8 atoms, 96 k-points, bands at 5 k-points): 19 to 22 s each on 4 vCPUs (AMD EPYC).", "HSE06 single point with band energies, 2 runs (8 atoms, 60 k-points): 1.8 min (bands at 1 k-point) and 6.2 min (bands at 5 k-points) on 16 vCPUs (Intel Xeon).", "HSE06 single point (8 atoms, 60 k-points): 76 s on 16 vCPUs (Intel Xeon).", "r²SCAN+SOC single point with band energies (8 atoms, 60 k-points, with a search for the band edges): 9.3 min on 16 vCPUs (Intel Xeon).", "r²SCAN+SOC ground state and band symmetries (8 atoms, 4×4×4 k-mesh): 44 s on 16 vCPUs (AMD EPYC).", "r²SCAN+SOC single point with independent-particle optics (8 atoms, 48 k-points, 384-point k-mesh for the optics, 86 empty bands): 5.9 min on 16 vCPUs (AMD EPYC).", "r²SCAN single point with independent-particle optics (8 atoms, 48 k-points, 384-point k-mesh for the optics, 43 empty bands): 50 s on 16 vCPUs (AMD EPYC).", "r²SCAN single point with independent-particle optics (8 atoms, 128 k-points, 43 empty bands): 14 min on 4 vCPUs (AMD EPYC).", "Together these used 8.1 vCPU-hours."]}}